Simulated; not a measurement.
{"formula": "YAgSe2", "space_group": "P-42_1m", "property": "Pockels effect", "method": {"name": "r²SCAN perturbation theory for χ⁽²⁾, the Raman tensors, the Born charges and the vibrations at Γ, in a clamped cell at 0 K and at low optical frequency", "program": "The DFT code, with our own scripts for combining those by Veithen, Gonze and Ghosez's formula", "known_error": "In our tests on three crystals whose gaps in r²SCAN are under 1.5 eV, CdSe's r was 0.9 times the measured one, GaAs's 1.4 times, and CuCl's had the wrong sign."}, "notes": ["r is in Voigt's notation, with x, y and z along a, b and c. Symmetry gives the entries that aren't listed, and all change sign in the inverted crystal.", "Each largest value is over all polarisations of the light and directions of the field. The field's sense, which isn't given, is the one that makes r positive, and its parts' signs follow that.", "A field E changes the refractive index n by −n³rE/2.", "The remaining notes are on the crystal's structure and ground state.", "r²SCAN puts Cu's and Ag's filled d levels too high, so such a compound's gap is typically 0.6 to 1.1 eV too narrow, and can close."], "values": {"largest_r_pm_per_V": 0.15, "largest_n3r_pm_per_V": 3.21, "largest_n3r_over_the_permittivity_along_the_field_pm_per_V": 0.19, "of_the_largest_r": {"light_polarised": "at θ = 46° from z and φ = 45° from x", "field": "at θ = 80° from z and φ = 45° from x", "electrons_part_pm_per_V": -0.25, "ions_part_pm_per_V": 0.4, "clamped_permittivity_along_the_field": 17.3, "vibrations_that_give_most": [{"frequency_cm-1": 141, "part_pm_per_V": 0.73, "kinetic_energy": "67% on Se, 23% on Ag and 11% on Y"}, {"frequency_cm-1": 179, "part_pm_per_V": 0.66, "kinetic_energy": "57% on Se and 40% on Y"}, {"frequency_cm-1": 138, "part_pm_per_V": -0.64, "kinetic_energy": "65% on Se and 30% on Y"}]}, "r_pm_per_V": {"r41": -0.15, "r63": -0.05}, "electrons_parts_pm_per_V": {"r41": 0.23, "r63": 0.21}, "ions_parts_pm_per_V": {"r41": -0.38, "r63": -0.26}, "refractive_indices_for_light_polarised": {"across c": 2.841, "along c": 2.714}}, "structure": {"cell": {"a": 6.781, "c": 4.281}, "sites": [["Ag", "2a", 0, 0, 0], ["Y", "2c", 0, 0.5, 0.2171], ["Se", "4e", 0.2015, 0.7015, 0.7245]], "relaxed_in": "r²SCAN", "starting_structure": "a calculated one from the Alexandria database"}, "ground_state": {"method": "r²SCAN", "program": "dft", "energy_above_hull_meV_per_atom": 0, "magnetic_order": "none"}, "notes_on_the_results": {"notes": ["The electrons' response keeps r²SCAN's own gap, which is about 1.4 eV on its k-mesh, though a mesh can miss the band edges. The cell is clamped, as above its acoustic resonances, so the part that a piezoelectric strain adds is left out.", "An assumed error of 0.06 eV/Å² in the force constants could change the largest r by about 0.04 pm/V.", "The product n³r is largest for about the same light and field as r.", "The ratio of n³r to the clamped permittivity along the field is largest for about the same light and field as r."]}, "run_times": {"this_property": ["r²SCAN DFPT Raman tensors and χ⁽²⁾ with their ground state (8 atoms, 96 k-points, 360-point k-mesh for the density and further k-points of its own for the field's response): 1.7 min on 16 vCPUs (AMD EPYC).", "r²SCAN DFPT Γ-point phonons, permittivity and Born charges with their ground state (8 atoms, 128 k-points, further k-points of its own for the field's response): 60 s on 16 vCPUs (Intel Xeon).", "Together these used 44 vCPU-minutes."]}}